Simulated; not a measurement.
{"formula": "Ni6IrPt", "space_group": "P4/mmm", "property": "magnetic moments under pressure", "method": {"name": "r²SCAN, from cells of slightly less and more volume with the shape and atoms relaxed, at 0 K", "program": "dft", "known_error": "In our tests of r²SCAN on three strongly magnetic metals, the net moment's fall with pressure was within 12% of the measured one in two of them, but three times too small in YFe₂, and in 29 crystals whose d ln m/d ln V was 1 or more, another meta-GGA found no magnetic order in half, and typically differed by a factor of two in the rest."}, "notes": ["The values leave out spin–orbit coupling.", "The remaining notes are on the crystal's structure and ground state.", "The magnetic orders were compared without spin–orbit coupling, which is strong on Ir, and can change which is lowest.", "r²SCAN can give a metal moments that are too large, or that the real one lacks, and can choose the wrong order."], "structure": {"cell": {"a": 3.611, "c": 7.222}, "sites": [["Ni", "1a", 0, 0, 0], ["Ni", "1b", 0, 0, 0.5], ["Ni", "4i", 0, 0.5, 0.2465], ["Ir", "1c", 0.5, 0.5, 0], ["Pt", "1d", 0.5, 0.5, 0.5]], "relaxed_in": "r²SCAN", "starting_structure": "a calculated one from the Alexandria database"}, "values": {"log_moment_slope_with_log_volume": 1.28, "hydrostatic_bulk_modulus_GPa": 230}, "ground_state": {"method": "r²SCAN", "program": "dft", "energy_above_hull_meV_per_atom": 21, "magnetic_order": "ferromagnetic"}, "notes_on_the_results": {"notes": ["With 2% less and more volume (steps of 0.02 in ln V), and the shape and atoms relaxed, in the same magnetic order, the pressure changes by +4.84 and −4.38 GPa, which is a bulk modulus of 230 GPa. Each 1% of volume changes a by 0.34% and c by 0.32%.", "The integral of the spin density's size, which is 0.91 μB per atom, changes by −2.62% when squeezed and by +2.50% when stretched, so d ln m/d ln V is 1.28. The net moment changes by −0.153 and +0.148 μB per formula unit."]}, "run_times": {"this_property": ["r²SCAN relaxation in a fixed cell, 7 runs (8 atoms, 968 k-points, spin-polarised): from 13 s to 56 s (both of those: 3 steps) on 16 vCPUs, summing to 3.5 min."]}}